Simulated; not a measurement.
{"formula": "ZrCd3", "space_group": "Pm-3m", "property": "relaxed structure and formation energy", "method": {"name": "r²SCAN", "program": "dft", "known_error": "On alloys and other crystals with few anions or none in our tests, it missed measured formation enthalpies by 0.05 eV per atom and volumes by 1.5% on average. Its competing phases and elements may have used one too. Put on one zero, their energies agreed within 0.13 meV per atom in nine of ten, but about one magnetic run in fifty ended in another state."}, "notes": ["A learned potential took the relaxation's first steps, and DFT finished it. No distortion of lower symmetry was looked for, except any that an order of spins or orbitals brings, so the crystal may be unstable against one.", "The hull is built from a list of measured and predicted phases of these elements, in the same method. Most of those were relaxed by a learned potential and then loosely by DFT, which in a few left the potential's cell as it was.", "In our tests the cohesive energies of 22 transition metals missed by 0.4 eV per atom on average, and a compound carries its elements' errors in proportion.", "The states at the Fermi level are averaged over about 0.1 eV.", "The formation energy is relative to ω-Zr (lower in r²SCAN than its usual form) and hcp Cd.", "The relaxed crystal is itself among the listed phases, one from the Materials Project."], "caution": "Some of these results are doubtful; see the notes after them.", "structure": {"cell": {"a": 4.388}, "sites": [["Zr", "1a", 0, 0, 0], ["Cd", "3c", 0, 0.5, 0.5]], "relaxed_in": "r²SCAN", "before_relaxation": {"source": "a measured one from the Crystallography Open Database", "space_group": "P4/mmm", "cell": {"a": 4.415, "c": 4.307}, "sites": [["Zr", "1a", 0, 0, 0], ["Cd", "1c", 0.5, 0.5, 0], ["Cd", "2e", 0, 0.5, 0.5]]}}, "values": {"formation_energy_eV_per_atom": -0.138, "energy_above_hull_meV_per_atom": 0, "cohesive_energy_eV_per_atom": 2.36, "band_gap_eV": 0.0, "states_at_fermi_level_per_eV_per_atom": 0.73, "unenhanced_sommerfeld_coefficient_mJ_per_K2_per_mol_of_atoms": 1.72, "density_g_per_cm3": 8.42, "volume_Å3_per_atom": 21.12, "magnetic_order": "antiferromagnetic", "kind_of_order_is_decided_in_this_method": false, "net_moment_μB_per_formula_unit": 0.0, "dimensions_of_bonding": 3, "is_polar": false, "nearest_neighbours_Å": {"Zr–Cd": 3.1}, "neighbours": {"Zr": "12 Cd at 3.10 Å [cuboctahedron]", "Cd": "4 Zr at 3.10 Å and 8 Cd at 3.10 Å [cuboctahedron]"}, "lowest_mixture_of_other_formulas": [{"formula": "ZrCd2", "space_group": "I4/mmm", "share_of_atoms": 0.6, "formation_energy_eV_per_atom": -0.144, "structure_is_from": "Alexandria"}, {"formula": "ZrCd7", "space_group": "I4/mmm", "share_of_atoms": 0.4, "formation_energy_eV_per_atom": -0.081, "structure_is_by_analogy": true}], "energy_above_that_mixture_meV_per_atom": -19}, "measured": ["Measured at an unlisted temperature, in space group P4/mmm: a = 4.415 Å and c = 4.307 Å (Arunsingh and Dayal, Acta Crystallographica B 25, 1010, 1969; COD 2106135). The relaxed volume is 0.6% larger. The relaxed crystal is more symmetric than the measured one: its cell's shape differs by strains of up to 1.6%.", "Measured on ZrCd3 (P4/mmm): volume 20.99 Å³/atom (diffraction)."], "notes_on_the_results": {"notes": ["The crystal's relaxation began in space group P4/mmm with 4 atoms in the primitive cell, and ended within 0.03 Å of the higher symmetry of space group Pm-3m.", "Another structure of this formula, a measured one (COD 2106135) in space group P4/mmm, is level with the crystal, and has nearly the same volume.", "The magnetic order is undecided, since the lowest states are too close to rank with confidence. Only some starts reach its moments, and DFT often gives such a metal moments that the real one lacks, so this one's may not be real."]}, "run_times": {"relaxation_and_ground_state": ["r²SCAN single point, 9 runs: from 6 s (4 atoms, 360 k-points, light settings) to 12 s (8 atoms, 180 k-points, spin-polarised, light settings) on 4 vCPUs (AMD EPYC), summing to 83 s.", "r²SCAN relaxation, 2 runs (4 atoms, 432 k-points, spin-polarised): 21 s (5 steps) and 24 s (7 steps) on 4 vCPUs (AMD EPYC).", "r²SCAN relaxation, 5 runs: from 7 s (8 atoms, 6×6×6 k-mesh, spin-polarised, 2 steps) to 27 s (8 atoms, 11×11×11 k-mesh, spin-polarised, 4 steps) on 16 vCPUs (AMD EPYC), summing to 72 s.", "r²SCAN single point with band energies (8 atoms, 11×11×11 k-mesh, bands at 145 k-points, spin-polarised): 21 s on 16 vCPUs (AMD EPYC).", "Together these used 33 vCPU-minutes."]}}